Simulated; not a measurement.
{"formula": "YGaSn2", "space_group": "I4/mmm", "property": "Bader charges", "method": {"name": "r²SCAN, with Bader's analysis of the density", "program": "our DFT code", "known_error": "In our tests on over 100 crystals, our DFT code's and VASP's mean charges of an element differed by 0.01 e in the median, and by about 0.3 e at most, in perchlorates, where our DFT code's match a calculation with all the electrons."}, "notes": ["A Bader charge is not an oxidation state: in a salt it's usually smaller, and in an alloy it also counts how the atoms share the space.", "Our own script averages the atoms' charges, and gives any maximum of the density on a bond between two like atoms of a non-metal or metalloid to those atoms.", "Electrons between the atoms, as in an electride, count as an atom's unless the density has a maximum there.", "The values leave out spin–orbit coupling.", "The remaining notes are on the crystal's structure and ground state.", "r²SCAN puts grey tin, the reference for Sn, about 0.1 eV per atom too far below white tin, the metal (against the real difference in Mehl et al., arXiv:2010.07168). So a metal's formation energy can be about 0.1 eV too high for each Sn atom, as our fit to measured intermetallics also finds, with a wide scatter. That changes its energy above the hull only where elemental Sn is a competing phase."], "structure": {"cell": {"a": 4.399, "c": 9.773}, "sites": [["Y", "2a", 0, 0, 0], ["Ga", "2b", 0, 0, 0.5], ["Sn", "4d", 0, 0.5, 0.25]], "relaxed_in": "r²SCAN", "starting_structure": "a calculated one from the Alexandria database"}, "values": {"mean_charges_e": {"Y": 1.51, "Ga": -0.42, "Sn": -0.55}, "mean_basin_volumes_Å3": {"Y": 16.7, "Ga": 22.6, "Sn": 27.6}}, "ground_state": {"method": "r²SCAN", "program": "our DFT code", "energy_above_hull_meV_per_atom": 81, "magnetic_order": "none"}, "run_times": {"this_property": ["Our DFT code, r²SCAN single point with Bader charges (4 atoms, 2,304 k-points): 15 s on 4 vCPUs (AMD EPYC)."]}}